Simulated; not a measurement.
{"formula": "Li2CaGeO4", "space_group": "I-42m", "property": "point defect", "of": {"defect": "Li vacancy"}, "method": {"name": "DD-RSH-CAM supercell at one k-point, with the atoms held where r²SCAN left them after a search in PBEsol (or, for a state with two separate holes, where PBEsol+U then moved them), and corrected for its size", "program": "VASP 6.6.1, with our DFT code for the band gap and the permittivities, and pydefect 0.10.1 for the correction", "known_error": "This sort of defect wasn't checked systematically, but donors' levels deeper than 0.1 eV were 0.4 eV from measured ones on average, and anion vacancies' 0.2 eV. No level for a second hole on a separate O was checked against measurement."}, "notes": ["Charges from +3 to −1 were calculated, in a supercell of 64 atoms whose images lie 9.8 Å apart. There, at one mean-value k-point, away from Γ, VASP relaxed 13 defect structures with PBEsol, and then, with r²SCAN, the best at each charge that the defect held. A relaxation stops, often at its first step in the second functional, once it is predicted to gain under 4 meV more in the first or 8 meV in the second, and that gain is counted. One that runs out of steps may have up to 50 meV left. The size correction (after Kumagai and Oba) uses a static permittivity of 8.2 to 12.1 by axis.", "VASP then ran DD-RSH-CAM on four of the defect's structures and on the perfect cell, with the atoms held. Those are the states that were stable in r²SCAN or might become so, and the hybrid hasn't tested any other charge. The valence-band top is the perfect cell's highest level, moved by r²SCAN's step from its k-point to the true top, and the gap of 8.2 eV is DD-RSH-CAM's by our DFT code. DD-RSH-CAM's share of exact exchange falls from 100% at short range to 32% at long range, which is the inverse of the crystal's electronic permittivity, and is half way between at 0.3 Å.", "In our tests on nine oxides of Zn, Cd or main-group metals, DD-RSH-CAM's gap was always wider than the measured one, by 0.7 eV on average. So this gap may be too wide, and levels may lie nearer one edge or both than is given.", "The remaining notes are on the crystal's structure and ground state.", "The gap in r²SCAN is typically 20 to 30% too narrow, by our tests."], "caution": "Some of these results are doubtful; see the notes after them.", "structure": {"cell": {"a": 5.124, "c": 6.583}, "sites": [["Li", "4d", 0, 0.5, 0.25], ["Ca", "2a", 0, 0, 0], ["Ge", "2b", 0, 0, 0.5], ["O", "8i", 0.2019, 0.2019, 0.3508]], "relaxed_in": "r²SCAN", "starting_structure": "a measured one from the Crystallography Open Database"}, "values": {"host_band_gap_eV": 8.19, "stable_charges": [1, 0, -1], "further_charges_may_be_stable": true, "transition_levels": [{"charges": "+1/0", "above_valence_band_eV": 2.0, "below_conduction_band_eV": 6.19}, {"charges": "0/-1", "above_valence_band_eV": 2.38, "below_conduction_band_eV": 5.81}]}, "ground_state": {"method": "r²SCAN", "program": "our DFT code", "energy_above_hull_meV_per_atom": 0, "magnetic_order": "none"}, "notes_on_the_results": {"notes": ["At a charge of +1, DD-RSH-CAM was also run on a state with two holes on separate O atoms and parallel spins, which PBEsol and r²SCAN seldom keep. For its structure, VASP relaxed the state at a charge of 0 in PBEsol with a Hubbard U of 7 eV on O's 2p shell. It then started a second hole on each of two likely O atoms nearby, in turn, and kept the lowest result. The atoms' moves as that hole settled were added to the structure that the hybrid has at 0, and the atoms were held there. No energy here includes the U. With its holes 3.9 Å apart, and 2.0 and 2.1 Å from the defect, it lies 0.44 eV below the search's own state at a charge of +1, and so is the one that counts. The search's state has no spin, and holds both holes in an O–O bond of 1.53 Å, a peroxide. The search may have missed a peroxide on another pair of O atoms that is lower than either state. That would put the second hole's level further above the valence-band top, and could leave the charge between the two levels unstable. The separate holes were calculated on no other pair of O atoms, nor with opposed spins, so a state with two holes may lie lower than any here. Nor was a third hole started on a further O, which might add a level.", "As the Fermi level rises through the gap, the defect's charge goes from +1 to 0, then −1. (+1/0) lies 2.00 eV above the valence-band top and 6.19 eV below the conduction-band bottom. (0/−1) lies 2.38 eV above the valence-band top and 5.81 eV below the conduction-band bottom.", "Counting from the valence-band top, the study from r²SCAN's energies, in HSE06's gap of 6.2 eV, has (0/−1) at 1.52 eV. That puts (0/−1) 4.66 eV below HSE06's conduction-band bottom. That study's energy at a charge of 0 isn't plain r²SCAN's, whose self-interaction tends to spread a carrier. The trapped hole's energy is taken from its orbital, as calculated in the same structure without that carrier.", "At a charge of −1, its 4 nearest O (at first 1.96 Å away) move about 0.1 Å outwards. At a charge of 0, with one unpaired electron and 81% of the atoms' spin on one O, its 4 nearest O (at first 1.96 Å away) move about 0.1 Å outwards. At a charge of +1, with two unpaired electrons and 83% of the atoms' spin on two O, its 4 nearest O (at first 1.96 Å away) move about 0.1 Å outwards.", "At a charge of +1, DD-RSH-CAM leaves a force of 1.3 eV/Å, net of any in the perfect cell, on an atom, so that state might gain up to some tenths of an eV by relaxing. With self-interaction taken out, the study in r²SCAN traps a hole 1.52 eV from the valence-band top, at a charge of 0. Methods can differ by half an eV or more on such a carrier, even on one structure.", "Except in the state with two separate holes, each charge's spin was chosen at a k-point that splits degenerate levels, and in PBEsol unless another came close there, so a higher one may be the true one.", "The study in r²SCAN has these doubts, which the hybrid hasn't tested. With the Fermi level at the valence-band top, Ge on Li's site and a distant vacancy of Ge together cost 3.2 eV less, so there this vacancy may turn into such a pair."]}, "run_times": {"this_property": ["Our DFT code, r²SCAN DFPT permittivity and Born charges with their ground state (8 atoms, 5×5×5 k-mesh, further k-points of its own for the field's response): 6 s on 4 vCPUs (AMD EPYC 9R45).", "Our DFT code, RPA@r²SCAN dielectric matrix at one q-point with its ground state (8 atoms, 2×2×2 k-mesh, 776 empty bands, 150 eV screening cutoff): 6 s on 4 vCPUs (AMD EPYC).", "Our DFT code, DD-RSH-CAM single point (8 atoms, 75 k-points): 8 s on 16 vCPUs (AMD EPYC).", "Our DFT code, DD-RSH-CAM's screened stand-in single point with band energies (8 atoms, 75 k-points, bands at 3 k-points): 21 s on 16 vCPUs (AMD EPYC).", "Our DFT code, r²SCAN single point (8 atoms, 5×5×5 k-mesh): 5 s on 4 vCPUs (AMD EPYC).", "Our DFT code, HSE06 single point with band energies (8 atoms, 75 k-points, bands at 3 k-points): 18 s on 16 vCPUs (AMD EPYC).", "Our DFT code, r²SCAN single point with band energies (8 atoms, 6×6×6 k-mesh, bands at 4 k-points): 7 s on 4 vCPUs (AMD EPYC).", "Our DFT code, r²SCAN DFPT Γ-point phonons, permittivity and Born charges with their ground state (8 atoms, 5×5×5 k-mesh, further k-points of its own for the field's response): 22 s on 4 vCPUs (AMD EPYC).", "pydefect, finite-size charge corrections, 20 runs: 2 to 3 s each on 4 vCPUs, summing to 44 s.", "Its runs, timed or not, include those on the perfect crystal, and the semilocal search for the defect's structures."]}}